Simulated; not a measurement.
{"formula": "Ca2La2Pt3", "space_group": "R-3m", "property": "plasma frequency and Fermi velocity", "method": {"name": "r²SCAN", "program": "The DFT code and BoltzTraP2 26.3.1", "known_error": "In our tests on 28 metals, its plasma frequencies missed the measured ones by 13% in the median and were mostly too high, most of all in the magnets Fe and FeSn, at 1.7 and 2.6 times the measured."}, "notes": ["BoltzTraP2 interpolated the bands from 826 irreducible k-points. The sums over the Fermi surface are at 300 K, without spin–orbit coupling. The plasma frequency is Drude's, unscreened. All electrons are taken to have one mean free path λ, which isn't calculated. Correlations that make electrons heavier are left out."], "structure": {"cell": {"a": 5.04, "c": 24.668}, "sites": [["Ca", "6c", 0, 0, 0.3689], ["La", "6c", 0, 0, 0.1203], ["Pt", "3a", 0, 0, 0], ["Pt", "6c", 0, 0, 0.2441]], "relaxed_in": "r²SCAN", "starting_structure": "a calculated one from the Alexandria database"}, "values": {"plasma_frequency_eV": 3.54, "rms_fermi_velocity_1e5_m_per_s": 4.08, "resistivity_times_mean_free_path_1e-16_ohm_m2": 17.7, "lowest_plasma_frequency_eV": 3.08, "highest_plasma_frequency_eV": 4.32, "resistivity_times_mean_free_path_along_best_axis_1e-16_ohm_m2": 12.5, "resistivity_times_mean_free_path_along_worst_axis_1e-16_ohm_m2": 22.5}, "ground_state": {"method": "r²SCAN", "program": "dft", "energy_above_hull_meV_per_atom": 85, "magnetic_order": "none"}, "notes_on_the_results": {"notes": ["The plasma frequency is 3.08 eV in the ab plane and 4.32 along c, with a root mean square of 3.54. On their own k-mesh, these sums have 0.74 states per eV and atom at the Fermi level.", "The resistivity times λ is 22.5 × 10⁻¹⁶ Ω m² in the ab plane and 12.5 along c, with a harmonic mean of 17.7."]}, "run_times": {"this_property": ["r²SCAN single point with band energies, 2 runs (7 atoms, 256 k-points): 20 s (bands at 132 k-points) and 35 s (bands at 58 k-points) on 4 vCPUs (Intel Xeon).", "r²SCAN single point with band energies, 5 runs (7 atoms, 256 k-points): from 8 s (bands at 320 k-points) to 18 s (bands at 826 k-points) on 16 vCPUs, summing to 63 s.", "BoltzTraP2, band interpolation and Boltzmann transport, 4 runs (7 atoms, 5 bands): from 3 s (58 irreducible k-points) to 5 s (826 irreducible k-points) on 4 vCPUs (AMD EPYC), summing to 14 s.", "Together these used 21 vCPU-minutes."]}}